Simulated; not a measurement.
{"formula": "Sr2MoO4", "space_group": "I4/mmm", "property": "surface energy and work function", "of": {"face": "(0 0 1)", "termination": "O, with Sr at 0.19 Å beneath it as cut"}, "method": {"name": "r²SCAN on a slab", "program": "dft", "known_error": "In our r²SCAN tests on four faces of Fe and Ni, work functions were 0.25 to 1.0 eV too low, and Fe's mean surface energy matched measurement; other magnets' are untested."}, "notes": ["The slab was started in the crystal's magnetic order, and no other was tried at the face.", "The surface stress is rough: in our test on one face of a metal, it went from 0.8 to 1.9 N/m with the mesh and the thickness.", "The moments are sizes, for each element's outermost atoms, however deep those lie. Each is within a sphere whose radius is about 0.4 of its atom's shortest bond, so a change in that bond at the face changes the value by that alone.", "The cut breaks 12.9 Sr–O (2.42 Å) bonds per nm², for the two new faces together.", "In r²SCAN+U (U = 2.7 eV on Mo) the crystal is a metal. Here it's relaxed and cut without the U, since our slabs can't be started from the orbitals that it fills with one. The slab's d or f electrons may still have settled in other orbitals than the crystal's, which isn't checked directly.", "The slab's atoms weren't shaken in DFT, so any distortion that orders the orbitals at the face may have been missed. In our tests with a U on six faces whose ions have a choice of orbitals, shaking lowered two surface energies, by 12 and 23%.", "The slab is bare and stoichiometric. A learned potential (PET-OMat) chose its cut and starting positions, from which r²SCAN relaxed it. A reconstruction may have been missed, and no other thickness was tried.", "The remaining notes are on the crystal's structure and ground state.", "Without a U, r²SCAN can turn an insulating oxide or halide with moments into a metal.", "r²SCAN can give a metal moments that are too large, or that the real one lacks, and can choose the wrong order."], "caution": "The crystal's structure or ground state is in some doubt; see the notes after the results.", "values": {"surface_energy_J_per_m2": 0.86, "work_function_eV": 1.68, "tensile_surface_stress_averaged_over_directions_N_per_m": 1.6, "outer_atoms_move_out_from_slab_middle_A": {"O": -0.01}, "moment_within_spheres_of_topmost_atoms_μB": {"Mo": 0.85}, "their_moment_within_spheres_in_the_crystal_μB": {"Mo": 0.85}}, "structure": {"cell": {"a": 3.934, "c": 12.818}, "sites": [["Sr", "4e", 0, 0, 0.352], ["Mo", "2a", 0, 0, 0], ["O", "4c", 0, 0.5, 0], ["O", "4e", 0, 0, 0.1629]], "relaxed_in": "r²SCAN", "starting_structure": "a calculated one from the Materials Project", "slab": {"atoms": 28, "thickness_A": 12.8, "surface_cell": {"a": 3.89, "b": 7.95, "gamma": 90.0}}}, "ground_state": {"method": "r²SCAN", "program": "dft", "energy_above_hull_meV_per_atom": 0, "magnetic_order": "antiferromagnetic"}, "notes_on_the_results": {"notes": ["The remaining notes are on the crystal's structure and ground state.", "In its magnetic order, a distortion strains the crystal by up to 1.1%, which is averaged out in the structure that is given."]}, "run_times": {"this_property": ["The learned potential PET-OMat, first guess at the structure, which DFT may not use (14 atoms): 6 s on 4 vCPUs (AMD EPYC).", "The learned potential PET-OMat, screening and relaxations of candidate slabs, 4 runs: from 47 s (at most 96 atoms, 1 face) to 4.8 min (at most 96 atoms, 10 faces) on 16 vCPUs, summing to 9.5 min.", "r²SCAN relaxation in a fixed cell, 4 runs (spin-polarised, cell with vacuum): from 83 s (28 atoms, 50 k-points, 5 steps) to 55 min (56 atoms, 30 k-points, 8 steps) on 16 vCPUs (AMD EPYC), summing to 1.7 h.", "r²SCAN single point, 8 runs (spin-polarised): from 56 s (14 atoms, 1,078 k-points) to 23 min (56 atoms, 70 k-points, cell with vacuum) on 16 vCPUs (AMD EPYC), summing to 56 min.", "r²SCAN single point with band energies (56 atoms, 48 k-points, bands at 17 k-points, spin-polarised, cell with vacuum): 45 min on 16 vCPUs (AMD EPYC).", "Together these used 56 vCPU-hours.", "These runs were for 4 cuts of its faces together."]}}